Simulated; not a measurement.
{"formula": "Ba3Te2Br", "space_group": "C2/m", "property": "plasma frequency and Fermi velocity", "method": {"name": "r²SCAN+rVV10", "program": "The DFT code and BoltzTraP2 26.3.1", "known_error": "In our tests on 28 metals, its plasma frequencies missed the measured ones by 13% in the median and were mostly too high, most of all in the magnets Fe and FeSn, at 1.7 and 2.6 times the measured."}, "notes": ["BoltzTraP2 interpolated the bands from 366 irreducible k-points. The sums over the Fermi surface are at 300 K, without spin–orbit coupling. The plasma frequency is Drude's, unscreened. All electrons are taken to have one mean free path λ, which isn't calculated. Correlations that make electrons heavier are left out."], "values": {"plasma_frequency_eV": 3.06, "rms_fermi_velocity_1e5_m_per_s": 6.53, "resistivity_times_mean_free_path_1e-16_ohm_m2": 35.0, "lowest_plasma_frequency_eV": 2.9, "highest_plasma_frequency_eV": 3.14, "resistivity_times_mean_free_path_along_best_axis_1e-16_ohm_m2": 33.6, "resistivity_times_mean_free_path_along_worst_axis_1e-16_ohm_m2": 37.6}, "structure": {"cell": {"a": 8.438, "b": 14.61, "c": 8.364, "beta": 109.6}, "sites": [["Ba", "4i", 0.2522, 0, 0.7523], ["Ba", "8j", 0.25, 0.334, 0.7521], ["Te", "2a", 0, 0, 0], ["Te", "2d", 0, 0.5, 0.5], ["Te", "4g", 0, 0.3331, 0], ["Br", "4h", 0, 0.1664, 0.5]], "relaxed_in": "r²SCAN+rVV10", "starting_structure": "a calculated one from the Alexandria database"}, "ground_state": {"method": "r²SCAN+rVV10", "program": "dft", "energy_above_hull_meV_per_atom": 6, "magnetic_order": "none"}, "notes_on_the_results": {"notes": ["The plasma frequency is 3.14 eV along b, 3.13 at 13° from [10−1] and 2.90 at 14° from [101], with a root mean square of 3.06. On their own k-mesh, these sums have 0.34 states per eV and atom at the Fermi level.", "The resistivity times λ is 33.6 × 10⁻¹⁶ Ω m² along b, 34.2 at 13° from [10−1] and 37.6 at 14° from [101], with a harmonic mean of 35.0."]}, "run_times": {"this_property": ["r²SCAN+rVV10 single point with band energies, 5 runs (12 atoms, 96 k-points): from 16 s (bands at 150 k-points) to 90 s (bands at 320 k-points) on 16 vCPUs, summing to 3.1 min.", "BoltzTraP2, band interpolation and Boltzmann transport, 3 runs (12 atoms): from 3 s (6 bands, 150 irreducible k-points) to 4 s (5 bands, 366 irreducible k-points) on 4 vCPUs (AMD EPYC), summing to 11 s.", "Together these used 51 vCPU-minutes."]}}